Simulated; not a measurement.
{"formula": "Ru2ZnSi", "space_group": "Cmcm", "property": "optical response and colour of a metal", "method": {"name": "r²SCAN", "program": "dft", "known_error": "In our tests on 21 metals, its reflectance near 633 nm missed the measured one by 4 percentage points in the median, but by 19 to 28 in copper, TiN and AuAl₂, and in an earlier test by 38 in VN."}, "notes": ["The spectrum is that of independent particles, without local fields or spin–orbit coupling. The free electrons' damping isn't calculated, but taken as 0.1 eV. The transitions between bands are smeared by 0.1 eV, and their lifetimes, which would smooth peaks and dips, are left out.", "A reflectance is a flat surface's at normal incidence, and the colour is that of its mirror reflection in daylight. They and ε are means over polarisations. The film is free-standing and has that mean ε, and the sunlight is AM1.5G. The sphere is far smaller than the wavelength, and a value for a range is a mean over photon energy. The dip is the lowest clear local minimum from 390 to 750 nm, and its place is only rough.", "The lowest plasmon is taken as the first energy at which ε₁ rises through zero with an ε₂ under 2, or under 5 if that zero is sharp. The strongest peak of energy loss can lie far higher."], "values": {"unscreened_plasma_energy_of_free_electrons_eV": 5.63, "least_unscreened_plasma_energy_over_polarisations_eV": 5.24, "polarisation_of_plasmon_and_onset": "along c", "lowest_plasmon_eV": 1.92, "interband_onset_eV": null, "width_of_clear_window_above_plasmon_eV": 0.0, "reflectance_percent": {"450 nm": 45, "550 nm": 39, "633 nm": 32, "650 nm": 35}, "permittivity_at_633_nm": {"ε1": 1.5, "ε2": 6.7}, "dip_in_reflectance": {"wavelength_nm": 620, "reflectance_percent": 32}, "interband_ε2": {"0.5 eV": 107, "0.75 eV": 45, "1 eV": 18, "1.25 eV": 8.5, "1.5 eV": 5.3, "2 eV": 6.8, "3 eV": 13, "5 eV": 6.5}, "colour_CIELAB": {"L*": 68, "a*": -4, "b*": -8, "C*": 9}, "sunlight_absorbed_by_an_opaque_piece_percent": 36, "daylight_through_a_10_nm_film_percent": 39, "width_of_hyperbolic_range_eV": 0.0, "absorption_of_a_small_sphere_in_water_um2_per_um3": {"400 to 700 nm": 18, "700 to 1350 nm": 6.9}, "mean_interband_ε2_from_800_to_2500_nm": 30}, "structure": {"cell": {"a": 6.014, "b": 8.346, "c": 4.087}, "sites": [["Ru", "8g", 0.2302, 0.126, 0.25], ["Zn", "4c", 0, 0.3886, 0.25], ["Si", "4c", 0, 0.8591, 0.25]], "relaxed_in": "r²SCAN", "starting_structure": "a calculated one from the Alexandria database"}, "ground_state": {"method": "r²SCAN", "program": "dft", "energy_above_hull_meV_per_atom": 32, "magnetic_order": "none"}, "notes_on_the_results": {"notes": ["The free electrons' plasma energy is 5.63 eV (5.7 along a, 5.2 along b and 5.9 along c). The plasmon is given for light polarised along c, where the crystal conducts best. With the transitions between bands, the lowest plasmon lies at 1.92 eV, where that polarisation's ε₁ rises through zero and ε₂, with the free electrons' part, is 4.9. With such a loss a zero counts only if its width is under a fifth of its energy, and this one's width is 0.36 eV. By axis, the lowest plasmons are: none under 8 eV (a zero at 1.83 eV is too damped) along a, none under 8 eV (a zero at 1.97 eV is too damped) along b and 1.92 eV along c.", "Up to 8 eV, the mean ε₂ of the transitions between bands has a local peak of 14 at 2.8 eV. For light polarised along c, the ε₂ of the transitions between bands is already over 1 at 0.3 eV, the lowest energy that is looked at, so no onset is given. It is over 1 at the plasmon, so no clear window, in which it would stay under 1, opens there.", "At 633 nm, by axis, ε is 3.7 + 8.3i along a, −0.28 + 6.4i along b and 0.98 + 5.4i along c. Depending on the polarisation, it reflects 33% along a, 36% along b and 29% along c, a contrast of 7 points.", "Between 0.5 and 5 eV, a small sphere of it in water absorbs with its most prominent peak at 4.97 eV, where its cross-section for each volume is 68 μm² per μm³ and ε is −0.94 + 5.6i for the polarisation that absorbs most. The sphere's plasmon needs ε₁ near −3.5 and a small ε₂.", "From 2.91 eV to 3.43 eV, ε₁ is negative for one polarisation and positive for another, and that is the widest of several such stretches. But to count as hyperbolic it has to be larger in size than ε₂ in both, and no such range is 0.05 eV wide. Within that stretch it comes nearest at 3.12 eV, where ε is −2.1 + 13i along a, 2.8 + 12i along b and 3.3 + 12i along c."]}, "run_times": {"this_property": ["r²SCAN single point with independent-particle optics (8 atoms, 588 k-points, 294-point k-mesh for the optics, 103 bands, k·p interpolation between the k-points): 2.0 min on 4 vCPUs (Intel Xeon)."]}}